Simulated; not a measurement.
{"formula": "Mg3CdTe4", "space_group": "P-43m", "property": "band gap's change with temperature", "method": {"name": "the non-adiabatic theory of Allen, Heine and Cardona, with r²SCAN's electrons and harmonic phonons from displaced atoms in a supercell, and a learned potential's thermal expansion", "program": "VASP 6.6.1, with our DFT code for the Born charges, the electronic permittivity and the expansion's effect on the gap; UPET 0.3.1 for the learned potentials; phonopy 4.13.0 to test the phonons; and our own scripts for the force constants, the longest polar waves, Fröhlich's estimate and the expansion", "known_error": "In our tests on tetrahedral group IV, III–V and II–VI semiconductors, 12 slopes near 300 K were typically 12% off measurement, mostly too gentle, and 15 zero-point shifts 40% off (most against the values in Miglio et al., arXiv:2011.12765), mostly too large in size, but other crystals may err far more: in LiH the method missed nearly all of the gap's measured fall from 0 to 300 K."}, "notes": ["Each shift, and each change of the cell, is from the static crystal, whose atoms are at rest. A band edge's shift is positive upward in energy. The edges' wave vectors are the ground state's, and a real or warm crystal may order its valleys otherwise. Excitons, spin–orbit coupling and the phonons' anharmonicity are left out.", "The thermal expansion is by the quasi-harmonic approximation to first order, in the learned potential PET-OMAD, on a structure that the potential relaxed and DFT didn't. Its strains are put on the cell that is given, and DFT gives their effect on the gap.", "Such potentials' expansions are typically 10 to 20% off measurement, and sometimes far more.", "The phonons were calculated in one supercell, of 64 atoms and with one wave vector for its electrons, and interpolated to a mesh of 16×16×16, with a correction for longer polar waves.", "A broadening of the levels by 20 meV leaves the polar phonons' part of the slope unsure by about 20%, and usually too steep.", "The interpolation has the atoms' dipoles but not their quadrupoles, which overstates the piezoelectric coupling to sound, and can steepen the gap's fall by a few hundredths of a meV/K.", "With Te, spin–orbit coupling can change an edge and its shift.", "The vibrations are calculated without rVV10, in the cell that was relaxed with it.", "Fröhlich's binding, αħω, is what the field of the polar phonons alone would give a carrier at its band edge, and is only for comparison. Its mass is the square of the mean of √m over directions and over the edge's bands, a polar phonon's energy from the edge.", "The gap at 300 K is the ground state's gap without spin–orbit coupling plus the shift, so it has that gap's error.", "The remaining notes are on the crystal's structure and ground state.", "The gap in r²SCAN+rVV10 is typically 20 to 30% too narrow, by our tests.", "With spin–orbit coupling a gap in r²SCAN+rVV10 is usually too narrow, so it needn't be nearer the real one than the gap without."], "values": {"slope_at_300_K_meV_per_K": -0.65, "zero_point_shift_meV": -98, "shift_at_300_K_meV": -244, "change_from_0_to_300_K_meV": -146, "band_gap_at_300_K_in_r²SCAN+rVV10_eV": 2.17, "by_vibrations_at_a_fixed_lattice": {"slope_at_300_K_meV_per_K": -0.63, "zero_point_shift_meV": -84, "shift_at_300_K_meV": -231}, "by_thermal_expansion": {"slope_at_300_K_meV_per_K": -0.02, "zero_point_shift_meV": -14, "shift_at_300_K_meV": -12}, "valence_edge_at_a_fixed_lattice": {"at": "Γ", "slope_at_300_K_meV_per_K": 0.36, "zero_point_shift_meV": 52, "shift_at_300_K_meV": 135}, "conduction_edge_at_a_fixed_lattice": {"at": "Γ", "slope_at_300_K_meV_per_K": -0.27, "zero_point_shift_meV": -32, "shift_at_300_K_meV": -96}, "frohlich_coupling": {"hole": 1.2, "electron": 0.53}, "frohlich_binding_meV": {"hole": 34, "electron": 16}, "frohlich_mass_m_e": {"hole": 0.92, "electron": 0.19}, "mean_electronic_permittivity": 5.5, "mean_static_permittivity": 7.9, "mean_polar_phonon_meV": 29, "mean_phonon_meV": 18, "rms_displacement_along_one_axis_pm": {"Mg": {"0 K": 6.3, "300 K": 13.8}, "Cd": {"0 K": 4.8, "300 K": 14.6}, "Te": {"0 K": 4.4, "300 K": 12.6}}, "volume_change_in_a_learned_potential_percent": {"0 K": 0.43, "300 K": 0.38}}, "measured": ["Measured on Mg3CdTe4 (alloy, F-43m): band gap 2.8 eV (film)."], "structure": {"cell": {"a": 6.458}, "sites": [["Mg", "3c", 0, 0.5, 0.5], ["Cd", "1a", 0, 0, 0], ["Te", "4e", 0.253, 0.253, 0.253]], "relaxed_in": "r²SCAN+rVV10", "starting_structure": "an ordered model of a disordered alloy, made by putting other elements into a structure from the Materials Project or the Crystallography Open Database and relaxing it with the learned potential PET-OMat"}, "ground_state": {"method": "r²SCAN+rVV10", "program": "our DFT code", "energy_above_hull_meV_per_atom": 2, "band_gap_eV": 2.41, "band_gap_with_spin_orbit_eV": 2.15, "magnetic_order": "none"}, "notes_on_the_results": {"notes": ["A second learned potential, PET-MAD, gives its own expansion, likewise of a structure that it relaxed, which moves the gap by −17 meV at 0 K and −36 meV at 300 K, with a slope of −0.102 meV/K.", "Halving that mesh moves the shifts at 0 and 300 K by 9 and 1 meV, and the slope by 0.05 meV/K.", "In VASP's runs for the vibrations, the gap between the wave vectors of the ground state's edges is 2.44 eV before any shift."]}, "run_times": {"this_property": ["Our DFT code, r²SCAN single point (8 atoms, 54 k-points): 7 s on 4 vCPUs (AMD EPYC).", "Our DFT code, r²SCAN DFPT permittivity and Born charges with their ground state (8 atoms, 54 k-points, 54-point k-mesh for the density and further k-points of its own for the field's response): 31 s on 4 vCPUs (AMD EPYC).", "The learned potential PET-OMAD, relaxation, and quasi-harmonic phonons in supercells (8-atom unit cell): 44 s on 4 vCPUs (Intel Xeon).", "Our DFT code, r²SCAN+rVV10 single point, 7 runs (8 atoms, 128 k-points): 9 to 10 s each on 4 vCPUs (AMD EPYC), summing to 69 s.", "Our DFT code, r²SCAN+rVV10 single point with band energies, 7 runs (8 atoms, 32 k-points, bands at 26 k-points): 12 to 14 s each on 4 vCPUs (AMD EPYC), summing to 89 s.", "The learned potential PET-MAD, relaxation, and quasi-harmonic phonons in supercells (8-atom unit cell): 65 s on 4 vCPUs (Intel Xeon)."]}}